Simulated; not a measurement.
{"material": "A free film of monoclinic (P2₁/c) ZrO2 with (-111) faces, 6 layers of cations thick, at its crystal's own lattice, bare, doped with 1 × (1 La for Zr and 1 F for O) in the cell", "series": ["A free film of monoclinic (P2₁/c) ZrO2 with (-111) faces, 6 layers of cations thick, at its crystal's own lattice, bare, doped with 1 × (a dopant's neutral group) in the cell. What changes is the dopant.", "A free film of a compound in the phase monoclinic (P2₁/c) with (-111) faces, 6 layers of cations thick, at its crystal's own lattice, bare, doped with 1 × (1 La for the host's cation and 1 F for O) in the cell. What changes is the compound.", "A free film of ZrO2, 6 layers of cations thick, with 4 in each, at its crystal's own lattice, doped with 1 × (1 La for Zr and 1 F for O) in the cell. What changes is the phase and its face."], "method": "Plane-wave PAW DFT in VASP 6.6.1, with static nuclei and a 600 eV cutoff, on a neutral periodic film of Zr23LaO47F with 14 Å of vacuum and a dipole correction. It was cut from the crystal's r²SCAN+rVV10 structure (indexed on a cell of 5.130, 5.234 and 5.291 Å at 90.0°, 99.1° and 90.0°), with a face of 6.760 × 7.328 Å at 63.6°. Energies are on a 1×2 k-mesh that is shifted off Γ. Levels are on a 2×2 one with Γ, which can miss a band's edge, and so are HSE06's energies, as differences from r²SCAN+rVV10's. One-shot HSE06 is HSE06's energy and levels on r²SCAN+rVV10's orbitals, without self-consistency. There is no vibrational energy, substrate or electrode. The cell has 24 cation sites, 4 in each layer, so the dopants aren't dilute. At each depth the learned potential PET-MAD, with an electrostatic term of ours, searched their sites and surroundings, from the undoped film's r²SCAN+rVV10 structure. The dopants stay in the named layers of cations, or for an anion beside them, and anything that only balances their charge may lie about a layer further. The middle is only 2 layers under a face's, so it isn't the bulk. It is both central layers, which dopants may share, so the sign of the vacuum's step there can depend on which the search took. r²SCAN+rVV10 relaxed the lowest few, with every atom free and steps from PET-MAD, and the other functionals' values are single points on the lowest that keeps the phase, or failing that the lowest. For the solution energy the undoped film takes up 1 cation of hexagonal La2O3 and 1 HF and gives off 1 cation of monoclinic ZrO2 and 0.5 H2O, with molecules as free ones at 0 K. By our own mark, a doped film keeps its phase if the bonds of the half of its cations that lie furthest from the dopants are, as vectors, within 0.16 Å of the undoped film's on average.", "known_errors": ["r²SCAN+rVV10's segregation energies, against 4 estimated from annealed surfaces (Y in ZrO2 and Al2O3, Ca in MgO and Mg in Al2O3): 143% off on average (our mark is 50%), and 3 are too large in size; 4 of 4 have the right sign. This missed our marks. Their trends across dopants, and the solution energies, are unchecked.", "The crystals' ionisation energies in HSE06, one-shot or self-consistent, against 9 from photoemission on oxides and GaN: 7% off on average (our mark is 10%), and 3 are too large in size; the changes between them are 71% off (mark 50%), and 24 of 27 go the right way. This missed our marks.", "A search with twice the effort, from another seed, found a lower form, by over 0.05 eV a cell, in 3 of 35 of the dopants' depths that keep their phase. The largest gain was 1.05 eV a cell, or 70% of their mean solution energy.", "In PBEsol, Quantum ESPRESSO's energies for each area differ from VASP's by 1.1% on average, in 82 of our bare films.", "On average over the 319 of our bare ZrO2 films that had both, one-shot HSE06 differs from self-consistent HSE06 by 0.2% in the energy for each area, +0.05 eV (+0.6%) in the ionisation energy and +0.12 eV (+2.4%) in the gap.", "A dopant's own empty level may be further off. One-shot gaps are wider than self-consistent ones by 10% in TiO2, 32% in CeO2, and within 5% of them in our other compounds that had both.", "A doped film often has several nearly tied forms, and which is lowest can change the vacuum's step by 1 eV, or as much as its whole size."], "thickness_at_the_crystal's_density_nm": 1.9, "segregation_energy_eV_per_La": {"about": "The film's energy with the dopants there, over that with them in its middle.", "in the top layer": {"r²SCAN+rVV10": -2.375, "r²SCAN": -2.371, "PBEsol": -2.227, "LDA": -2.266, "one-shot HSE06": -2.465, "methods_agree_on_the_sign": "yes"}, "in the second layer": {"r²SCAN+rVV10": -0.093, "r²SCAN": -0.133, "PBEsol": -0.108, "LDA": -0.078, "one-shot HSE06": -0.195, "methods_agree_on_the_sign": "yes"}}, "about_the_edges": "Against the vacuum beside each face. The film's own edges are its last filled and first empty levels, wherever in the film they lie.", "the_undoped_film's_own_edges_eV": {"r²SCAN+rVV10": {"top": {"ionisation_energy": 6.85, "electron_affinity": 2.96}, "bottom": {"ionisation_energy": 6.85, "electron_affinity": 2.95}, "gap": 3.89}, "one-shot HSE06": {"top": {"ionisation_energy": 7.6, "electron_affinity": 2.52}, "bottom": {"ionisation_energy": 7.59, "electron_affinity": 2.52}, "gap": 5.08}}, "about_the_sites": "Coordinations are Hoppe's effective ones, with their weighted bond lengths, and charges are Bader's.", "with_the_dopants": {"in the top layer": {"search": "PET-MAD relaxed 577 starts, of which 0 left the phase, and r²SCAN+rVV10 relaxed 2. Of PET-MAD's starts, 1 came from the forms that like dopants or hosts take. The others ended +0.07 eV from this one.", "r²SCAN+rVV10_change_in_the_bonds_far_from_them_A": 0.01, "that_change_in_each_layer_from_the_top_A": [0.29, 0.07, 0.02, 0.01, 0.0, 0.0], "solution_energy_eV_per_La": {"r²SCAN+rVV10": -2.371, "r²SCAN": -2.321, "PBEsol": -2.188, "LDA": -2.443, "one-shot HSE06": -2.33, "methods_agree_on_the_sign": "yes"}, "change_from_the_undoped_film_in_the_top's_vacuum_over_the_bottom's_eV": {"r²SCAN+rVV10": -0.77, "r²SCAN": -0.77, "PBEsol": -0.74, "LDA": -0.74}, "the_film's_own_edges_eV": {"r²SCAN+rVV10": {"top": {"ionisation_energy": 6.07, "electron_affinity": 2.19}, "bottom": {"ionisation_energy": 6.84, "electron_affinity": 2.97}, "gap": 3.88}, "one-shot HSE06": {"top": {"ionisation_energy": 6.82, "electron_affinity": 1.75}, "bottom": {"ionisation_energy": 7.59, "electron_affinity": 2.53}, "gap": 5.07}}, "r²SCAN+rVV10_sites": [{"what": "La", "depth_under_the_top_layer_A": -0.4, "coordination": 5.9, "bond_A": 2.395, "bader_charge_e": 2.17}, {"what": "F", "depth_under_the_top_layer_A": -1.24, "distances_to_those_before_A": [3.62], "as": "1 F on 2 cations at 2.19 Å, -0.79 e"}]}, "in the second layer": {"search": "PET-MAD relaxed 600 starts, of which 0 left the phase, and r²SCAN+rVV10 relaxed 3. Of PET-MAD's starts, 2 came from the forms that like dopants or hosts take. The others ended +0.02 and +0.04 eV from this one.", "r²SCAN+rVV10_change_in_the_bonds_far_from_them_A": 0.02, "that_change_in_each_layer_from_the_top_A": [0.1, 0.25, 0.1, 0.03, 0.01, 0.01], "solution_energy_eV_per_La": {"r²SCAN+rVV10": -0.089, "r²SCAN": -0.084, "PBEsol": -0.07, "LDA": -0.256, "one-shot HSE06": -0.059, "methods_agree_on_the_sign": "yes"}, "change_from_the_undoped_film_in_the_top's_vacuum_over_the_bottom's_eV": {"r²SCAN+rVV10": 0.49, "r²SCAN": 0.5, "PBEsol": 0.46, "LDA": 0.46}, "the_film's_own_edges_eV": {"r²SCAN+rVV10": {"top": {"ionisation_energy": 7.03, "electron_affinity": 3.4}, "bottom": {"ionisation_energy": 6.54, "electron_affinity": 2.9}, "gap": 3.64}, "one-shot HSE06": {"top": {"ionisation_energy": 7.78, "electron_affinity": 2.96}, "bottom": {"ionisation_energy": 7.28, "electron_affinity": 2.46}, "gap": 4.82}}, "r²SCAN+rVV10_sites": [{"what": "La", "depth_under_the_top_layer_A": 3.35, "coordination": 6.7, "bond_A": 2.37, "bader_charge_e": 2.15}, {"what": "F", "depth_under_the_top_layer_A": 5.38, "distances_to_those_before_A": [3.62], "as": "1 F on 3 cations at 2.27 Å, -0.80 e"}]}, "in the middle": {"search": "PET-MAD relaxed 631 starts, of which 0 left the phase, and r²SCAN+rVV10 relaxed 5. Of PET-MAD's starts, 2 came from the forms that like dopants or hosts take. The others ended +0.00, +0.01, +0.01 and +0.07 eV from this one.", "r²SCAN+rVV10_change_in_the_bonds_far_from_them_A": 0.03, "that_change_in_each_layer_from_the_top_A": [0.02, 0.03, 0.1, 0.24, 0.09, 0.03], "solution_energy_eV_per_La": {"r²SCAN+rVV10": 0.004, "r²SCAN": 0.05, "PBEsol": 0.039, "LDA": -0.178, "one-shot HSE06": 0.136, "methods_agree_on_the_sign": "no"}, "change_from_the_undoped_film_in_the_top's_vacuum_over_the_bottom's_eV": {"r²SCAN+rVV10": -0.38, "r²SCAN": -0.38, "PBEsol": -0.34, "LDA": -0.34}, "the_film's_own_edges_eV": {"r²SCAN+rVV10": {"top": {"ionisation_energy": 6.45, "electron_affinity": 2.91}, "bottom": {"ionisation_energy": 6.83, "electron_affinity": 3.28}, "gap": 3.55}, "one-shot HSE06": {"top": {"ionisation_energy": 7.2, "electron_affinity": 2.46}, "bottom": {"ionisation_energy": 7.58, "electron_affinity": 2.84}, "gap": 4.74}}, "r²SCAN+rVV10_sites": [{"what": "La", "depth_under_the_top_layer_A": 9.77, "coordination": 6.8, "bond_A": 2.355, "bader_charge_e": 2.16}, {"what": "F", "depth_under_the_top_layer_A": 7.5, "distances_to_those_before_A": [2.41], "as": "1 F on 3 cations at 2.25 Å, -0.80 e"}]}}, "r²SCAN+rVV10_structure_with_the_dopants_in_the_top_layer": {"cell_A": [[6.76, 0.0, 0.0], [3.255, 6.566, 0.0], [0.0, 0.0, 32.4]], "fractional_positions": {"F": "0.4748 0.8438 0.7838", "O": "0.3166 0.5307 0.7723; 0.8633 0.9538 0.7717; 0.1081 0.1528 0.7562; 0.8359 0.5511 0.7528; 0.4862 0.1700 0.7233; 0.0475 0.7105 0.7118; 0.4222 0.7964 0.7070; 0.7879 0.2409 0.6848; 0.1437 0.3599 0.6733; 0.7024 0.8768 0.6669; 0.3869 0.5252 0.6500; 0.1130 0.9032 0.6394; 0.7938 0.5514 0.6245; 0.3531 0.0744 0.6198; 0.7142 0.1899 0.6074; 0.0923 0.6030 0.5850; 0.4502 0.7250 0.5745; 0.0090 0.2479 0.5685; 0.6924 0.8956 0.5544; 0.4156 0.2709 0.5413; 0.0981 0.9185 0.5270; 0.6578 0.4408 0.5208; 0.0138 0.5650 0.5089; 0.3983 0.9686 0.4887; 0.7550 0.0920 0.4766; 0.3150 0.6149 0.4704; 0.9968 0.2628 0.4563; 0.7197 0.6372 0.4430; 0.4029 0.2854 0.4293; 0.9620 0.8080 0.4231; 0.3192 0.9326 0.4115; 0.6998 0.3380 0.3902; 0.0621 0.4573 0.3789; 0.6181 0.9840 0.3728; 0.3041 0.6284 0.3592; 0.0250 0.0066 0.3457; 0.7115 0.6539 0.3315; 0.2664 0.1775 0.3247; 0.6252 0.2890 0.3127; 0.0146 0.7027 0.2933; 0.3670 0.8321 0.2825; 0.9211 0.3564 0.2764; 0.5977 0.0006 0.2519; 0.3295 0.3634 0.2443; 0.0308 0.0301 0.2329; 0.5647 0.5415 0.2297; 0.9432 0.6734 0.2162", "La": "0.7091 0.3079 0.7579", "Zr": "0.1961 0.8387 0.7530; 0.1624 0.3935 0.7379; 0.6991 0.8444 0.7332; 0.5149 0.2163 0.6571; 0.0317 0.6659 0.6465; 0.4668 0.7658 0.6431; 0.9877 0.2143 0.6358; 0.8111 0.5846 0.5579; 0.3360 0.0331 0.5507; 0.7722 0.1332 0.5451; 0.2971 0.5818 0.5367; 0.1169 0.9521 0.4603; 0.6414 0.3988 0.4523; 0.0757 0.5012 0.4474; 0.6001 0.9480 0.4394; 0.4204 0.3192 0.3632; 0.9455 0.7683 0.3549; 0.3853 0.8634 0.3489; 0.9034 0.3196 0.3416; 0.2443 0.1354 0.2605; 0.7340 0.6858 0.2603; 0.6846 0.2438 0.2519; 0.1980 0.6873 0.2436"}}, "run_times": ["a crystal's r²SCAN+rVV10 relaxation in VASP, with steps from PET-MAD (12 atoms): 274 s on 16 vCPUs (AMD EPYC).", "a search of the faces with the learned potential PET-MAD, 2 runs (72 atoms): 107 to 313 s each on 16 vCPUs (Intel Xeon).", "a film's r²SCAN+rVV10 relaxation in VASP, with steps from PET-MAD, 11 runs (72 atoms): 894 to 2,130 s each on 16 vCPUs (AMD EPYC, Intel Xeon).", "a search of the dopants' sites with the learned potential PET-MAD, 12 runs (72 atoms): 171 to 406 s each on 32 vCPUs (AMD EPYC, Intel Xeon).", "a search of the dopants' sites with the learned potential PET-MAD, 3 runs (72 atoms): 24 to 136 s each on 8 vCPUs (AMD EPYC).", "a film's single points in VASP, in r²SCAN+rVV10, r²SCAN, PBEsol and the LDA, with Bader's charges by critic2, 4 runs (72 atoms): 1,437 to 2,696 s each on 16 vCPUs (AMD EPYC, Intel Xeon).", "a film's one-shot HSE06 single point in VASP, after one in r²SCAN+rVV10, 4 runs (72 atoms): 1,086 to 2,919 s each on 32 vCPUs (AMD EPYC, Intel Xeon).", "a crystal's single points in VASP, in r²SCAN+rVV10, r²SCAN, PBEsol and the LDA, with Bader's charges by critic2, 2 runs (5 to 12 atoms): 186 to 253 s each on 8 vCPUs (AMD EPYC).", "a crystal's one-shot HSE06 single point in VASP, after one in r²SCAN+rVV10, 3 runs (5 to 12 atoms): 155 to 276 s each on 8 vCPUs (AMD EPYC).", "a crystal's r²SCAN+rVV10 relaxation in VASP, with steps from PET-MAD (5 atoms): 461 s on 8 vCPUs (AMD EPYC).", "a crystal's single points in VASP, in r²SCAN+rVV10, r²SCAN, PBEsol and the LDA, with Bader's charges by critic2 (12 atoms): 179 s on 16 vCPUs (AMD EPYC).", "a molecule's r²SCAN+rVV10 relaxation in VASP, and its single points in the other functionals, 2 runs (2 to 3 atoms): 457 to 496 s each on 16 vCPUs (AMD EPYC)."]}